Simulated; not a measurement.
{"formula": "Li3BO3", "space_group": "P2_1/c", "property": "dielectric response", "method": {"name": "r²SCAN perturbation theory, at 0 K", "program": "dft", "known_error": "In our tests against measurements, in r²SCAN, electronic permittivities of main-group and closed-shell compounds were typically 4% too high (65 crystals), and static ones under 20 were 4% off (85, mostly measured at room temperature)."}, "notes": ["The indices and the reflectance, at normal incidence, hold well below the gap and above the vibrations, and the polarisability is by Clausius and Mossotti's relation. A single permittivity is a mean over directions, and the single index and the reflectance follow from the mean electronic permittivity. The principal indices are listed lowest first, and the birefringence is their spread.", "Tensors have x along a and y in the plane of a and b, and a Born tensor is that of the atom at its site's listed position, with a row for each direction of the field. An element's sites are numbered in the structure's order.", "The listed frequencies are harmonic, at Γ and transverse, with each degenerate set given once. Stability away from Γ wasn't calculated.", "The remaining notes are on the crystal's structure and ground state.", "The gap in r²SCAN is typically 20 to 30% too narrow, by our tests."], "structure": {"cell": {"a": 3.24, "b": 9.143, "c": 8.272, "beta": 101}, "sites": [["Li", "4e", 0.0087, 0.2324, 0.4826], ["Li", "4e", 0.2239, 0.0231, 0.8879], ["Li", "4e", 0.4076, 0.5729, 0.8671], ["B", "4e", 0.302, 0.1861, 0.2458], ["O", "4e", 0.1363, 0.1736, 0.7215], ["O", "4e", 0.2725, 0.0935, 0.1118], ["O", "4e", 0.4728, 0.1375, 0.4015]], "relaxed_in": "r²SCAN", "starting_structure": "a measured one from the Crystallography Open Database"}, "values": {"static_permittivity": 6.65, "electronic_permittivity": 2.54, "ionic_permittivity": 4.11, "refractive_index": 1.59, "principal_refractive_indices": [1.556, 1.597, 1.624], "birefringence": 0.068, "reflectance_below_the_gap": 0.052, "electronic_polarisability_Å3_per_formula_unit": 4.86, "static_permittivity_tensor": [[5.3, 0, -0.19], [0, 6.13, 0], [-0.19, 0, 8.5]], "electronic_permittivity_tensor": [[2.42, 0, 0.02], [0, 2.55, 0], [0.02, 0, 2.63]], "born_charges_e": [{"site": "Li1", "mean": 0.98, "tensor": [[0.99, 0.03, -0.03], [0.02, 0.82, 0.09], [0, 0.11, 1.15]]}, {"site": "Li2", "mean": 1.0, "tensor": [[0.95, 0.02, -0.03], [0.01, 1.05, 0], [-0.02, 0.07, 1.0]]}, {"site": "Li3", "mean": 1.05, "tensor": [[0.94, 0, 0.03], [0, 1.13, 0.03], [0.01, 0.1, 1.08]]}, {"site": "B", "mean": 1.89, "tensor": [[0.99, -0.58, 0.27], [-0.53, 2.2, 0.14], [0.23, 0.09, 2.47]]}, {"site": "O1", "mean": -1.65, "tensor": [[-1.4, -0.34, -0.06], [-0.34, -2.1, -0.07], [-0.03, -0.1, -1.46]]}, {"site": "O2", "mean": -1.64, "tensor": [[-1.21, 0.11, 0.05], [0.09, -1.72, -0.44], [0.02, -0.44, -2.0]]}, {"site": "O3", "mean": -1.63, "tensor": [[-1.26, 0.11, -0.22], [0.13, -1.38, 0.19], [-0.21, 0.25, -2.23]]}], "infrared_active_frequencies_cm-1": [125, 136, 177, 190, 202, 229, 244, 264, 283, 304, 335, 349, 368, 394, 398, 406, 411, 447, 458, 467, 471, 486, 498, 507, 520, 543, 562, 624, 648, 659, 674, 741, 741, 938, 949, 1242, 1261, 1273, 1320], "permittivity_that_each_adds": [0.0, 0.08, 0.01, 0.0, 0.51, 0.0, 0.2, 0.07, 0.1, 0.08, 0.21, 0.23, 0.25, 0.51, 0.0, 0.05, 0.06, 0.2, 0.0, 0.05, 0.17, 0.42, 0.04, 0.02, 0.06, 0.34, 0.01, 0.0, 0.0, 0.0, 0.01, 0.09, 0.0, 0.0, 0.0, 0.13, 0.03, 0.16, 0.01], "other_optical_frequencies_cm-1": [120, 139, 144, 189, 192, 221, 233, 251, 257, 261, 263, 292, 304, 352, 371, 378, 417, 418, 435, 441, 444, 452, 480, 485, 498, 502, 520, 525, 561, 585, 626, 636, 640, 643, 738, 738, 931, 944, 1223, 1332, 1362, 1386], "highest_polar_longitudinal_frequency_cm-1": 1406}, "measured": ["Measured: static permittivity 5 (ceramic, approximate value, microwave frequency).", "Measured: static permittivity 5 (ceramic, microwave frequency)."], "ground_state": {"method": "r²SCAN", "program": "dft", "energy_above_hull_meV_per_atom": 0, "magnetic_order": "none"}, "notes_on_the_results": {"notes": ["Of the 4.11 that the ions add to the mean permittivity, 0.51 comes from the vibration at 394 cm⁻¹ (kinetic energy 82% Li and 15% O), 0.51 from that at 202 cm⁻¹ (57% O and 42% Li) and 0.42 from that at 486 cm⁻¹ (84% Li and 15% O). The polar vibrations' mean frequency, weighted by what each adds and taken over inverse squares, is 342 cm⁻¹. That leaves out those under 202 cm⁻¹, which together add only 0.08.", "The lowest optical vibration's kinetic energy is 67% O, 23% Li and 11% B, and the highest one's 71% B and 28% O.", "The structure's symmetry forbids piezoelectricity."]}, "run_times": {"this_property": ["r²SCAN DFPT Γ-point phonons, permittivity and Born charges with their ground state (28 atoms, 48 k-points, further k-points of its own for the field's response): 37 s on 16 vCPUs (AMD EPYC)."]}}